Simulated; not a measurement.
{"formula": "MgZnCoF6", "space_group": "P-31c", "property": "infrared spectrum", "method": {"name": "r²SCAN+U (U = 2.3 eV on Co), from the harmonic vibrations at Γ and the Born charges, with those charges from Berry phases, and with the electronic permittivity in HSE06", "program": "dft", "known_error": "In our tests of r²SCAN on 200 measured infrared and Raman lines of 41 crystals, half of the frequencies were within 1.6% and nine in ten within 7%, soft ones worst, but no intensity was compared with a measurement; none of those tests was on a magnet."}, "notes": ["In our tests HSE06's electronic permittivity was 5% below the measured one in MnO, and 7 to 25% below PBEsol+U's in four oxides.", "By symmetry, the optical modes are 3A1g + 8Eg, seen in Raman spectra alone; 5A2u + 9Eu, seen in infrared spectra alone; and 4A1u + 5A2g, seen in neither.", "Only a few kinds of bond are examined in naming a mode's motion, so it may also stretch others.", "The lines are at their harmonic, transverse frequencies. Stability away from Γ wasn't calculated. Intensities are areas, averaged over directions and for a mole of the formula as it's written. A relative one has the largest as 100, and is null where symmetry forbids the line. Brackets give the direction of the field that is absorbed. Only the main shares of the kinetic energy are given.", "The remaining notes are on the crystal's structure and ground state.", "In our tests on five chlorides and bromides, the gap in r²SCAN with a U was up to 1.5 eV too narrow. We have tested no fluoride, whose gap may be several eV too narrow.", "r²SCAN+U can choose the wrong magnetic order, or give one to a crystal that really has none."], "caution": "The crystal's structure or ground state is in some doubt; see the notes after the results.", "structure": {"cell": {"a": 5.124, "c": 8.819}, "sites": [["Mg", "2b", 0, 0, 0], ["Zn", "2c", "1/3", "2/3", 0.25], ["Co", "2d", "2/3", "1/3", 0.25], ["F", "12i", -0.0023, 0.3256, 0.6274]], "relaxed_in": "r²SCAN+U (U = 2.3 eV on Co)", "starting_structure": "a calculated one from the Alexandria database"}, "values": {"infrared_active_lines": 14, "strongest_line_cm-1": 395, "its_intensity_km_per_mol": 776, "total_intensity_km_per_mol": 2163, "highest_polar_longitudinal_frequency_cm-1": 547, "lines": [{"frequency_cm-1": 88, "symmetry": "A2g", "relative_intensity": null, "raman_active": false, "kinetic_energy": "Zn 47%, Co 38%"}, {"frequency_cm-1": 111, "symmetry": "Eg", "relative_intensity": null, "raman_active": true, "kinetic_energy": "F 39%, Zn 35%, Co 27%"}, {"frequency_cm-1": 117, "symmetry": "A2u (∥ c)", "relative_intensity": 0, "raman_active": false, "kinetic_energy": "Zn 49%, Co 41%"}, {"frequency_cm-1": 142, "symmetry": "A2g", "relative_intensity": null, "raman_active": false, "kinetic_energy": "F 36%, Co 35%, Zn 29%"}, {"frequency_cm-1": 145, "symmetry": "Eu (⊥ c)", "relative_intensity": 0, "raman_active": false, "kinetic_energy": "F 95%"}, {"frequency_cm-1": 177, "symmetry": "A2u (∥ c)", "relative_intensity": 23, "raman_active": false, "kinetic_energy": "F 77%"}, {"frequency_cm-1": 184, "symmetry": "Eg", "relative_intensity": null, "raman_active": true, "kinetic_energy": "F 80%"}, {"frequency_cm-1": 197, "symmetry": "Eu (⊥ c)", "relative_intensity": 8, "raman_active": false, "kinetic_energy": "Zn 42%, F 32%"}, {"frequency_cm-1": 221, "symmetry": "Eu (⊥ c)", "relative_intensity": 24, "raman_active": false, "kinetic_energy": "F 77%"}, {"frequency_cm-1": 226, "symmetry": "Eg", "relative_intensity": null, "raman_active": true, "kinetic_energy": "F 67%, Zn 33%"}, {"frequency_cm-1": 248, "symmetry": "Eg", "relative_intensity": null, "raman_active": true, "kinetic_energy": "F 53%, Co 39%"}, {"frequency_cm-1": 252, "symmetry": "Eu (⊥ c)", "relative_intensity": 0, "raman_active": false, "kinetic_energy": "F 71%"}, {"frequency_cm-1": 254, "symmetry": "A1u", "relative_intensity": null, "raman_active": false, "kinetic_energy": "F 80%, Mg 20%"}, {"frequency_cm-1": 260, "symmetry": "A2g", "relative_intensity": null, "raman_active": false, "kinetic_energy": "F 85%"}, {"frequency_cm-1": 294, "symmetry": "Eg", "relative_intensity": null, "raman_active": true, "kinetic_energy": "F 99%", "motion": "stretches Zn–F"}, {"frequency_cm-1": 298, "symmetry": "A1g", "relative_intensity": null, "raman_active": true, "kinetic_energy": "F 100%"}, {"frequency_cm-1": 311, "symmetry": "Eg", "relative_intensity": null, "raman_active": true, "kinetic_energy": "F 100%"}, {"frequency_cm-1": 312, "symmetry": "Eu (⊥ c)", "relative_intensity": 2, "raman_active": false, "kinetic_energy": "Mg 64%, F 18%"}, {"frequency_cm-1": 314, "symmetry": "A1u", "relative_intensity": null, "raman_active": false, "kinetic_energy": "F 54%, Mg 46%"}, {"frequency_cm-1": 315, "symmetry": "A2u (∥ c)", "relative_intensity": 0, "raman_active": false, "kinetic_energy": "Mg 54%, Zn 18%"}, {"frequency_cm-1": 327, "symmetry": "A2g", "relative_intensity": null, "raman_active": false, "kinetic_energy": "F 86%", "motion": "stretches Zn–F"}, {"frequency_cm-1": 336, "symmetry": "Eu (⊥ c)", "relative_intensity": 52, "raman_active": false, "kinetic_energy": "F 80%"}, {"frequency_cm-1": 343, "symmetry": "Eu (⊥ c)", "relative_intensity": 6, "raman_active": false, "kinetic_energy": "Mg 54%, F 29%, Co 15%", "motion": "stretches Mg–F"}, {"frequency_cm-1": 349, "symmetry": "A2u (∥ c)", "relative_intensity": 0, "raman_active": false, "kinetic_energy": "F 86%"}, {"frequency_cm-1": 373, "symmetry": "Eg", "relative_intensity": null, "raman_active": true, "kinetic_energy": "F 81%", "motion": "stretches Zn–F"}, {"frequency_cm-1": 388, "symmetry": "A2u (∥ c)", "relative_intensity": 62, "raman_active": false, "kinetic_energy": "F 69%, Mg 25%", "motion": "stretches Mg–F"}, {"frequency_cm-1": 393, "symmetry": "A1g", "relative_intensity": null, "raman_active": true, "kinetic_energy": "F 100%"}, {"frequency_cm-1": 395, "symmetry": "Eu (⊥ c)", "relative_intensity": 100, "raman_active": false, "kinetic_energy": "F 71%, Mg 24%", "motion": "stretches Mg–F"}, {"frequency_cm-1": 402, "symmetry": "Eg", "relative_intensity": null, "raman_active": true, "kinetic_energy": "F 82%"}, {"frequency_cm-1": 412, "symmetry": "A1u", "relative_intensity": null, "raman_active": false, "kinetic_energy": "F 100%"}, {"frequency_cm-1": 447, "symmetry": "Eu (⊥ c)", "relative_intensity": 0, "raman_active": false, "kinetic_energy": "F 84%", "motion": "stretches Mg–F"}, {"frequency_cm-1": 482, "symmetry": "A1g", "relative_intensity": null, "raman_active": true, "kinetic_energy": "F 100%", "motion": "stretches Mg–F and Zn–F"}, {"frequency_cm-1": 491, "symmetry": "A2g", "relative_intensity": null, "raman_active": false, "kinetic_energy": "F 79%"}, {"frequency_cm-1": 521, "symmetry": "A1u", "relative_intensity": null, "raman_active": false, "kinetic_energy": "F 66%, Mg 34%", "motion": "stretches Mg–F"}]}, "ground_state": {"method": "r²SCAN+U", "program": "dft", "energy_above_hull_meV_per_atom": 34, "magnetic_order": "ferromagnetic", "kind_of_order_is_decided_in_this_method": false}, "notes_on_the_results": {"notes": ["The Born charges, as means over directions and each element's atoms, are 2.19 for Mg, 2.19 for Zn, 2.11 for Co and −1.08 for F. A line's dipole needn't follow from the mean Born charges, since their principal values run from −1.32 to −0.72 for F.", "The remaining notes are on the crystal's structure and ground state.", "The magnetic order is undecided, since the lowest states are too close to rank with confidence."]}, "run_times": {"this_property": ["r²SCAN+U finite-difference Γ-point phonons with their ground state (18 atoms, 48 k-points, spin-polarised): 1.9 min on 16 vCPUs (Intel Xeon).", "r²SCAN+U single point with Berry-phase polarisation (18 atoms, 75 k-points, spin-polarised): 19 s on 4 vCPUs (Intel Xeon).", "r²SCAN+U single point with Berry-phase polarisation, 9 runs (18 atoms, 75 k-points, spin-polarised): 10 to 21 s each on 16 vCPUs, summing to 2.1 min.", "HSE06 single point (18 atoms, 18 k-points, spin-polarised): 53 s on 16 vCPUs (AMD EPYC).", "HSE06 DFPT permittivity and Born charges with their ground state (18 atoms, 18 k-points, further k-points of its own for the field's response, spin-polarised): 2.9 min on 16 vCPUs (Intel Xeon).", "Together these used 2.1 vCPU-hours."]}}